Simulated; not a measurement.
{"formula": "YbHfO3", "space_group": "Pnma", "property": "Bader charges", "method": {"name": "r²SCAN, with Bader's analysis of the density", "program": "our DFT code", "known_error": "In our tests on over 100 crystals, our DFT code's and VASP's mean charges of an element differed by 0.01 e in the median, and by about 0.3 e at most, in perchlorates, where our DFT code's match a calculation with all the electrons."}, "notes": ["A Bader charge is not an oxidation state: in a salt it's usually smaller, and in an alloy it also counts how the atoms share the space.", "Our own script averages the atoms' charges, and gives any maximum of the density on a bond between two like atoms of a non-metal or metalloid to those atoms.", "The values leave out spin–orbit coupling.", "The remaining notes are on the crystal's structure and ground state.", "r²SCAN binds trivalent Yb too weakly, by about 0.6 eV for each Yb atom beyond its usual error, and divalent YbCl₂ by 0.4, in our tests against measurement.", "r²SCAN puts ytterbium's filled 4f states too high, so the real gap may be much wider than r²SCAN's.", "With spin–orbit coupling a gap in r²SCAN is usually too narrow, so it needn't be nearer the real one than the gap without."], "caution": "The crystal's structure or ground state is in some doubt; see the notes after the results.", "values": {"mean_charges_e": {"Yb": 1.67, "Hf": 2.62, "O": -1.43}, "mean_basin_volumes_Å3": {"Yb": 14.0, "Hf": 10.0, "O": 13.2}}, "structure": {"cell": {"a": 5.761, "b": 7.962, "c": 5.538}, "sites": [["Yb", "4c", 0.0584, 0.25, 0.4826], ["Hf", "4a", 0, 0, 0], ["O", "4c", 0.4603, 0.25, 0.6115], ["O", "8d", 0.2011, 0.5588, 0.6972]], "relaxed_in": "r²SCAN", "starting_structure": "a calculated one from the Alexandria database"}, "ground_state": {"method": "r²SCAN", "program": "our DFT code", "energy_above_hull_meV_per_atom": 0, "magnetic_order": "none"}, "notes_on_the_results": {"notes": ["The remaining notes are on the crystal's structure and ground state.", "Learned potentials relaxed some other structures of this formula and put them higher, and DFT didn't calculate them, so one may still be lower.", "The ground state's band edges weren't searched for again with spin–orbit coupling, so its gap with that may be too wide."]}, "run_times": {"this_property": ["Our DFT code, r²SCAN single point with Bader charges (20 atoms, 150 k-points): 48 s on 4 vCPUs (Intel Xeon)."]}}